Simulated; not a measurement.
{"formula": "TiPd2Pt", "space_group": "Cmcm", "property": "orbital make-up of the electronic states", "method": {"name": "r²SCAN, with Löwdin's projections of the states", "program": "our DFT code", "known_error": "In our tests on 61 crystals, our DFT code and VASP agreed within 0.05 eV on a centre and 1 point on a share nine times in ten, but another choice of orbitals often changes a share by 10 to 60% of itself, and typically moves a centre by 0.1 eV, or by 0.3 for an early metal's d and 0.7 for a metal's p."}, "notes": ["Our DFT code projects the states on free atoms' orbitals, made orthogonal by Löwdin's method, and our own script averages over energy, so counts and shares are approximate.", "A shell's centre is the mean energy of the middle 80% of its filled states, over all its element's atoms, and its marks are the means around their 10% and 90% points. Its count includes its share of the bonds, so a formally empty shell has one too.", "Energies are from the Fermi level, and states are counted down to −12 eV, or −17 for Ti 3d. A shell may have gaps between its marks, so its centre is a mean and needn't be a level. Weight in a distant band can pull a mark far out, and the centre too.", "Densities of states are of both spins, and are converged to about 5%, except beside narrow peaks and in dips. Those at the Fermi level are averaged over about 0.1 eV, so beside a steep edge they take in its tail.", "The rest of the states lies in shells that aren't named, such as most elements' outer s, or in no orbital, as between the atoms. Most metals' empty p shells aren't projected on, so their neighbours' counts and shares take in part of that weight.", "These states are calculated without spin–orbit coupling, which would split Pt 5d."], "caution": "The crystal's structure or ground state is in some doubt; see the notes after the results.", "structure": {"cell": {"a": 5.505, "b": 9.643, "c": 4.48}, "sites": [["Ti", "4c", 0, 0.1712, 0.25], ["Pd", "8g", 0.2486, 0.9188, 0.25], ["Pt", "4c", 0, 0.6695, 0.25]], "relaxed_in": "r²SCAN", "starting_structure": "a calculated one from the Alexandria database"}, "values": {"filled_shells": {"Ti 3d": {"electrons_per_atom": 2.7, "centre_eV": -2.77, "lower_mark_eV": -5.5, "upper_mark_eV": -0.6}, "Pd 4d": {"electrons_per_atom": 9.3, "centre_eV": -3.46, "lower_mark_eV": -5.5, "upper_mark_eV": -1.4}, "Pt 5d": {"electrons_per_atom": 9.0, "centre_eV": -3.73, "lower_mark_eV": -5.6, "upper_mark_eV": -1.4}}, "states_at_the_fermi_level_per_eV_per_atom": 0.3, "mean_states_per_eV_per_atom_in_ranges_from_the_fermi_level": {"−1.5 to 0 eV": 0.71, "−0.3 to 0 eV": 0.16, "0 to 0.3 eV": 0.52, "0 to 1.5 eV": 1.07}, "shares_at_the_fermi_level_percent": {"Ti 3d": 31, "Pd 4d": 29, "Pt 5d": 11, "the rest": 30}, "states_at_the_fermi_level_per_eV_per_atom_of_its_element": {"Ti 3d": 0.37, "Pd 4d": 0.17, "Pt 5d": 0.13}}, "ground_state": {"method": "r²SCAN", "program": "our DFT code", "energy_above_hull_meV_per_atom": 16, "magnetic_order": "none"}, "notes_on_the_results": {"notes": ["Within 1.5 eV of the Fermi level the density of states, per eV and atom and averaged over about 0.1 eV, is highest (1.90) at +1.15 eV. Within 1.5 eV of the Fermi level it is lowest (0.13) at −0.20 eV.", "The remaining notes are on the crystal's structure and ground state.", "Learned potentials relaxed some other structures of this formula and put them higher, and DFT didn't calculate them, so one may still be lower."]}, "run_times": {"this_property": ["Our DFT code, r²SCAN single point with density of states (8 atoms, 8×8×8 k-mesh, 2,940-point k-mesh for the density of states): 14 s on 16 vCPUs (AMD EPYC)."]}}